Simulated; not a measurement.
{"material": "amorphous Hf₀.₈Zn₀.₂O₁.₈ on GaN", "family": "amorphous insulators on GaN and silicon carbide", "design": {"channel": "GaN", "host": "Hf", "guest": "Zn", "share": 0.2, "nitrogen": 0}, "what": "band alignment of amorphous Hf₀.₈Zn₀.₂O₁.₈ on GaN(0001)", "method": "The line-up is the mean of 10 stacks in r²SCAN, and the insulator's edges are the median of 6 vibrating cells in dielectric-dependent PBE0. All were quenched with the learned potential PET-MAD. The channel's edges are HSE06's, with spin–orbit coupling. The code is our DFT code, but for the channel's lattice and spin–orbit shift and the permittivity, which are VASP's. The interfaces are abrupt, with no interlayer. A stack has a gap if r²SCAN gives it over 0.3 eV at its one k-point. The others are averaged in, and the barriers are unsound if they are the majority. The optical permittivity is from r²SCAN in VASP.", "check_against_measurements": {"summary": "Barriers for holes were compared with 18 photoemission values from three groups, mostly of simple oxides on GaN. A change of insulator within one group's values was 0.63 eV off, against 1.03 eV for predicting no change, but among the metal oxides alone it was hardly better than predicting no change. Barriers for electrons failed the same check (1.6 eV off, no better than no change), and oxynitrides, the interface's own dipole and the other properties are unchecked.", "properties": {"barrier for holes": {"bar": "missed, with an error in a change of 0.63 eV, where 0.5 was allowed and predicting no change gives 1.03", "least_change_taken_as_resolved": "0.65 eV"}}, "failed": {"barrier for electrons": "an error in a change of 1.63 eV, against a bar of 0.50 and 1.60 for predicting no change"}}, "known_limit": "Against 12 measured cases on GaN and SiC, ten of this method's conduction edges were within about 0.8 eV, as often high as low. MgO's was about 3 eV too low, and that of an oxide of Al and Ti 1.5 eV too high. So a change in the barrier for electrons between insulators was no better than predicting none.", "caveats": ["By our own rule, a cell is partly crystallised if its cations' strongest Bragg peak is over half a perfect crystal's. Glassy ones have 0.15 to 0.4 of it, and some lie between.", "The hybrid's gaps of these glasses can miss those of real films by about 2 eV either way. Silica's is 9.9 eV against a measured 8.9 (Afanas'ev and Stesmans, 2000), and MgO's barriers on GaN are 2.3 eV for holes and 0.1 for electrons, against a measured 1.2 and 2.8 (Supardan and colleagues, 2019)."], "against_photoemission": "This very pair wasn't compared. In the check's HfO₂ on GaN, the barrier for holes is 0.31 eV above the median of 2 series of measurements (whose values span 1.3 eV). This design may miss by another amount.", "percent_of_stacks_with_a_gap": 100.0, "channel_gap_ev": 3.154, "values": {"electron_barrier_ev": 1.799, "hole_barrier_ev": 0.927, "insulator_gap_ev": 5.88, "density_g_cm3": 8.509, "optical_permittivity": 4.063}, "standard_errors_of_sampling": {"electron_barrier_ev": 0.101, "hole_barrier_ev": 0.076, "insulator_gap_ev": 0.067, "density_g_cm3": 0.074, "optical_permittivity": 0.029}, "partly_crystallised_but_counted_with_the_rest": {"stacks": "0 of 10", "cells_of_the_glass": "1 of 6"}, "definitions": "The barrier for holes is the channel's valence edge less the insulator's, and that for electrons is the insulator's conduction edge less the channel's. By our own rule, the glass's valence edge passes over one filled level for every 20 anions, which in oxides usually puts it 0.2 to 0.7 eV under the highest, and with nitrogen can put it further. Its conduction edge passes over up to as many empty levels that are spread over fewer than ten atoms.", "run_times": ["r²SCAN and HSE06 on the channel's crystal in our DFT code (4 atoms): 11 s on 16 vCPUs (Intel Xeon).", "melt, quench and vibrations of the glass with PET-MAD, 6 runs (98 atoms): 1,571 to 3,430 s each on 4 vCPUs (AMD EPYC).", "r²SCAN relaxation of the glass in our DFT code, 6 runs (98 atoms): 182 to 268 s each on 16 vCPUs (AMD EPYC, Intel Xeon).", "levels of the glass in our DFT code, once with HSE06 and twice with dielectric-dependent PBE0, 6 runs (98 atoms): 404 to 908 s each on 16 vCPUs (AMD EPYC, Intel Xeon).", "melt and quench of the insulator on the channel with PET-MAD, 10 runs (289 atoms): 1,062 to 3,374 s each on 16 vCPUs (AMD EPYC, Intel Xeon).", "r²SCAN relaxation of the stack in our DFT code, 10 runs (379 atoms): 439 to 1,462 s each on 16 vCPUs (AMD EPYC, Intel Xeon)."]}